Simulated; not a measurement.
{"film": "amorphous In–Ga oxide (In:Ga = 1:5)", "defect": "one added H", "method": "Plane-wave PAW DFT in VASP 6.6.1, with the potentials In_d, Ga_d_GW, Zn, O and H, at 450 eV, in a periodic amorphous cell of about 72 metal atoms, made self-consistent at the one k-point (¼, ¼, ¼). Each run begins with a rough one in PBEsol, which in a charged cell gives a BRMIX warning, as it starts from neutral atoms. Every run is a single point at a structure that r²SCAN relaxed in our DFT code, in a cell that a learned potential had quenched. A defect's structure is a minimum from a search about one site. It needn't be the lowest there, nor its charge the stable one. The cell has one defect for about 100 O, and a uniform background cancels any charge. Its O are matched to the perfect film's by the least movement, which also names any vacant site, and a distance from the defect is from the nearest of that site and its H. r²SCAN and LAK are meta-GGAs, and HSE06 is a screened hybrid. A quadrupole coupling, as NMR sees it, is C_Q = eQV_zz/h, where V_zz is the largest principal value in size of the electric field gradient at the nucleus, with the atoms at rest and no spin. η is that tensor's asymmetry, from 0 to 1, and near 1 the sign of C_Q means little. Q is 2.85783 for ²H, −25.58 for ¹⁷O, 772 for ¹¹⁵In, 107 for ⁷¹Ga and 122 for ⁶⁷Zn, in mb (Pyykkö, Mol. Phys. 116, 1328, 2018), the last good to 8%. The cores are frozen, so their polarisation is left out. The atoms described are any H, any hydroxyl's O, the nearest metal to any H on metal and, where electrons are trapped, the nearby metal or pair of metals whose spheres gain most s electrons in r²SCAN. Beside an H, those must also match the metals that hold the electrons in our DFT code. If that leaves no O or no metal, the most changed one is added, which is that within 4 Å whose 1s level the defect moves most, up or down. In, Ga and Zn count as bonded to O within 2.65, 2.35 and 2.5 Å, and to H within 2.45, 2.2 and 2.25, and H to O within 1.3.", "film's_making": "The film is modelled by 8 cubic, periodic and stoichiometric cells of 180 atoms, with no surface and no hydrogen of their own. A learned potential cooled each from a melt, at 10 K/ps from 1,900 to 700 K, at no pressure. r²SCAN relaxed the cells to zero pressure, though a cube keeps a shear stress of about 1 GPa, and aged them: it put a vacancy (neutral, and +2) or a proton at each O, or a hydride beside each metal atom, relaxed, undid that and relaxed again, and kept any form that was over 0.04 eV lower with no O–O or metal–metal bond. A wider search can still find lower ones. A sputtered or ALD film isn't made so, and its structure may differ.", "known_errors": "Against PySCF's r²SCAN with all electrons in 11 small molecules, the gradients at In, Ga and Zn were on average 10 to 12% too small with the usual potentials, and 2 to 4% with semicore ones, which free the next s and p shells. With either they were about 4% too small at O, and 3% too large at H. In four cells of amorphous InGaZnO₄, semicore potentials raised In's by 10%, Ga's by 9% and Zn's by 4%. No value here is corrected for that. In five defects' cells with the usual potentials, a cutoff of 600 eV or four k-points moved an element's in r²SCAN by under 1% on average. No larger cell was tried, and no second code has repeated a film.", "lab_check": "Against seven measured couplings of Zn, Ga and O in crystalline oxides and hydroxides, r²SCAN's median miss was 20%, which misses our bar of 15%, LAK's 20% and HSE06's 18%. r²SCAN's were 20 to 26% too small at three Ga, 43% at the one Zn, and up to 17% too large at three O. With semicore potentials, which we tried afterwards, its median miss was 18%. We found none at In or H, or in a film.", "series": "Quadrupole couplings: added H atoms in amorphous In–Ga oxide (In:Ga = 1:5)", "cell": {"name": "cell 8, site 99", "atoms_with_no_defect": "In12 Ga60 O108", "side_Å": 12.98, "film's_density_g/cm³": 5.5}, "charge": "−1", "hydrogen_is": "a hydroxyl", "atoms_within_4_Å_of_the_defect_or_described_below,_by_their_numbers_in_this_cell,_xyz_in_Å": "H 180: 0.00 0.00 0.00; O 121: -0.61 -0.27 0.70; O 99: -1.36 0.20 -1.83; Ga 41: -2.33 -0.37 -0.30; O 141: 1.67 -1.80 0.53; Ga 38: 0.13 -2.10 1.62; In 7: -0.15 1.00 2.50; Ga 58: 1.14 -2.19 -1.25; O 177: -0.44 -2.95 -0.14; O 98: 2.58 1.51 -0.55; O 94: 1.90 1.42 1.92; O 89: -2.84 1.30 0.32; O 130: 0.66 -0.92 2.97; In 10: 3.10 -0.30 0.68; O 137: 2.62 -0.82 -1.62; Ga 68: 2.31 0.95 -2.32; O 179: 0.11 -2.07 -2.78; Ga 26: -0.63 -0.43 -3.46; O 112: -3.18 -1.43 0.98; Ga 37: 2.24 2.83 0.68; O 95: -0.89 2.96 2.10; O 101: -1.58 3.24 -1.08; O 79: -2.03 0.24 3.24; Ga 13: -2.15 3.15 0.68; In 8: 3.50 -1.75 3.21", "about_this_form": ["A wider search in r²SCAN has since found a lower form at this site and charge.", "In r²SCAN this form's highest filled level lies over the conduction edge or within 0.3 eV of it, so in a larger cell the band may take its electrons.", "Its H is bonded as at charge +1, and metals nearby trap the two further electrons. Except in Ga-rich films with no In, such forms nearly always lie over their site's form at +1 in HSE06, even with the Fermi level at the conduction edge."], "nuclei": [{"nucleus": "²H of atom 180", "is": "a hydroxyl's H", "neighbours_(and_how_many_O_each_metal_has)": "nearest O at 0.967 and 2.29 Å; its O has Ga at 1.99 Å (5 O), Ga at 2.18 Å (6 O), In at 2.25 Å (6 O)", "C_Q_MHz": {"r²SCAN": 0.299, "LAK": 0.299, "HSE06": 0.301}, "η": {"r²SCAN": 0.03, "LAK": 0.03, "HSE06": 0.03}}, {"nucleus": "¹⁷O of atom 121", "is": "a hydroxyl's O", "neighbours_(and_how_many_O_each_metal_has)": "Ga at 1.99 Å (5 O), Ga at 2.18 Å (6 O), In at 2.25 Å (6 O); H at 0.967 Å", "from_the_defect_Å": 0.97, "in_the_perfect_film": "Ga at 1.86 Å (4 O), Ga at 1.94 Å (6 O), In at 2.13 Å (6 O)", "moved_from_there_Å": 0.28, "in_the_perfect_film_in_r²SCAN": {"C_Q_MHz": 3.81, "η": 0.38}, "C_Q_MHz": {"r²SCAN": -6.72, "LAK": -7.03, "HSE06": -6.67}, "η": {"r²SCAN": 0.44, "LAK": 0.4, "HSE06": 0.46}}, {"nucleus": "¹¹⁵In of atom 8", "is": "a metal with a share of the trapped electrons", "neighbours": "O at 2.24, 2.25, 2.27 and 2.28 Å; nearest metal In at 2.95 Å", "from_the_defect_Å": 5.06, "in_the_perfect_film": "O at 2.09, 2.10, 2.15, 2.19 and 2.20 Å; nearest metal Ga at 3.21 Å", "moved_from_there_Å": 0.31, "s_electrons_gained_in_r²SCAN": 0.2, "in_the_perfect_film_in_r²SCAN": {"C_Q_MHz": 243, "η": 0.91}, "C_Q_MHz": {"r²SCAN": 332, "LAK": 336, "HSE06": 349}, "η": {"r²SCAN": 0.64, "LAK": 0.73, "HSE06": 0.68}}], "other_atoms_within_4_Å": {"columns": "the atom (and its neighbours), its distance from the defect in Å, C_Q in MHz in the perfect film in r²SCAN, the same here in r²SCAN, LAK and HSE06, and η here in r²SCAN", "rows": ["O 99 (InGa2) 2.29 5.32 4.63 4.31 4.84 0.51", "Ga 41 (5 O, was 4 O) 2.37 17.1 16.7 16.9 17.2 0.94", "O 141 (In2Ga2, was In3Ga) 2.51 2.84 -1.45 -1.35 1.42 0.95", "Ga 38 (6 O) 2.66 -14.3 30.4 30.8 31.2 0.26", "In 7 (6 O) 2.69 -138 199 198 210 0.46", "Ga 58 (5 O, was 4 O) 2.77 13.6 -21.1 -21.5 -22.1 0.04", "O 177 (Ga3) 2.98 4.44 4.27 4.05 4.34 0.66", "O 98 (InGa2) 3.04 -4.78 -4.39 -4.09 4.61 0.99", "O 94 (In2Ga2) 3.05 -1.94 2.91 2.79 3.00 0.53", "O 89 (Ga3) 3.14 3.09 4.28 3.97 4.46 0.35", "O 130 (In2Ga) 3.18 5.21 4.56 4.28 4.81 0.67", "In 10 (6 O, was 5 O) 3.19 252 256 260 272 0.88", "O 137 (InGa3, was InGa2) 3.19 5.00 4.75 4.61 4.74 0.27", "Ga 68 (5 O) 3.41 13.5 22.8 22.9 23.6 0.46", "O 179 (Ga3) 3.47 5.61 6.38 5.97 6.58 0.36", "Ga 26 (5 O) 3.54 9.4 8.2 8.0 8.4 0.55", "O 112 (Ga3) 3.62 5.13 5.26 4.89 5.48 0.26", "Ga 37 (4 O) 3.67 33.9 32.4 32.3 33.4 0.56", "O 95 (InGa2) 3.74 5.98 5.94 5.51 6.19 0.38", "O 101 (InGa2) 3.77 3.43 3.86 3.57 4.00 0.31", "O 79 (InGa2) 3.84 4.40 4.56 4.25 4.73 0.51", "Ga 13 (5 O) 3.87 11.5 10.4 10.5 10.8 0.90"]}, "run_times": ["r²SCAN ground state, with core levels and field gradients, in VASP, 2 runs (180 to 181 atoms): 711 to 735 s each on 16 vCPUs (AMD EPYC, Intel Xeon).", "LAK ground state, with core levels and field gradients, in VASP (181 atoms): 975 s on 16 vCPUs (Intel Xeon).", "HSE06 ground state, with core levels and field gradients, in VASP (181 atoms): 3,551 s on 16 vCPUs (AMD EPYC)."]}